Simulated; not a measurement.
{"formula": "CaLa3Co", "space_group": "Pm-3m", "property": "magnetic moments under pressure", "method": {"name": "r²SCAN, from cells of slightly less and more volume with the shape and atoms relaxed, at 0 K", "program": "dft", "known_error": "In our tests of r²SCAN on three strongly magnetic metals, the net moment's fall with pressure was within 12% of the measured one in two of them, but three times too small in YFe₂, and in 29 crystals whose d ln m/d ln V was 1 or more, another meta-GGA found no magnetic order in half, and typically differed by a factor of two in the rest."}, "notes": ["The remaining notes are on the crystal's structure and ground state.", "r²SCAN puts the magnetic metals Cr, Fe and Co too low in energy beside many of their compounds, so one that has been made can seem unstable, most of all where that element is among its competing phases.", "r²SCAN can give a metal moments that are too large, or that the real one lacks, and can choose the wrong order."], "caution": "Some of these results are doubtful; see the notes after them.", "values": {"log_moment_slope_with_log_volume": 3.74, "hydrostatic_bulk_modulus_GPa": 28.9}, "structure": {"cell": {"a": 5.589}, "sites": [["Ca", "1a", 0, 0, 0], ["La", "3c", 0, 0.5, 0.5], ["Co", "1b", 0.5, 0.5, 0.5]], "relaxed_in": "r²SCAN", "starting_structure": "a calculated one from the Alexandria database"}, "ground_state": {"method": "r²SCAN", "program": "dft", "energy_above_hull_meV_per_atom": 73, "magnetic_order": "antiferromagnetic"}, "notes_on_the_results": {"notes": ["With 2% less and more volume (steps of 0.02 in ln V), and the shape and atoms relaxed, in the same magnetic order, the pressure changes by +0.59 and −0.57 GPa, which is a bulk modulus of 28.9 GPa.", "The integral of the spin density's size, which is 0.48 μB per atom, changes by −7.78% when squeezed and by +7.18% when stretched, so d ln m/d ln V is 3.74.", "Its elastic constants didn't settle whether the structure is mechanically stable, and these results are for it with its symmetry kept."]}, "run_times": {"this_property": ["r²SCAN relaxation in a fixed cell, 3 runs (10 atoms, 7×7×7 k-mesh, spin-polarised, 1 step): 10 to 26 s each on 16 vCPUs, summing to 53 s."]}}